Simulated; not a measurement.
{"formula": "InPO4", "space_group": "Cmcm", "property": "large polarons", "method": {"name": "r²SCAN, by Fröhlich's model and Feynman's solution of it, from the band masses, the Born charges and the vibrations at Γ", "program": "dft", "known_error": "In our tests on six simple semiconductors and halides, the electrons' coupling lay within 20% of the value that follows from measurements in five (listed by Devreese, arXiv:cond-mat/0004497) and was half of it in CuCl (whose measured phonon we took from memory), and holes, edges of d or f bands and compounds of Pb, Bi or Po weren't tested."}, "notes": ["Spin–orbit coupling is left out. Where the edge is made of the p, d or f levels of In, it can change a mass severalfold, and the other values change with the mass.", "Masses are in electron masses, at the polar phonons' energy from each band edge, and α is the Fröhlich coupling. The model leaves out short-range forces, which can trap a carrier whatever its α.", "Here k is in the reciprocal vectors of the cell that is given.", "The remaining notes are on the crystal's structure and ground state.", "The gap in r²SCAN is typically 20 to 30% too narrow, by our tests."], "values": {"electron_frohlich_coupling": 2.08, "electron_polaron_binding_meV": 128, "electron_polaron_mass_m_e": 0.57, "hole_frohlich_coupling": 4.21, "hole_polaron_binding_meV": 268, "hole_polaron_mass_m_e": 5.0, "mean_longitudinal_polar_phonon_meV": 60}, "structure": {"cell": {"a": 5.334, "b": 8.029, "c": 6.813}, "sites": [["In", "4a", 0, 0, 0], ["P", "4c", 0, 0.3528, 0.25], ["O", "8f", 0, 0.2537, 0.0609], ["O", "8g", 0.2389, 0.4666, 0.25]], "relaxed_in": "r²SCAN", "starting_structure": "a measured one from the Crystallography Open Database"}, "ground_state": {"method": "r²SCAN", "program": "dft", "energy_above_hull_meV_per_atom": 0, "magnetic_order": "none"}, "notes_on_the_results": {"notes": ["ε∞ is 3.04 and ε₀ is 8.54, and 1/ε∞ − 1/ε₀, as a mean over directions, is 0.208. The longitudinal polar modes that screen most lie between 23 and 146 meV. One mean stands for them only roughly.", "Electrons, at Γ: the conductivity mass is 0.38, and α uses ⟨√m⟩² = 0.38. Summed over the polar modes, α is 2.08, and with a mean phonon of 60 meV the length √(ħ/2mω) is 12.9 Å. The polaron is bound by 128 meV, and its mass is 0.57.", "Holes, at the zone-boundary point k = (0, 1, 0): the conductivity mass is 1.6, and α uses ⟨√m⟩² = 1.6. Summed over the polar modes, α is 4.21, and with a mean phonon of 60 meV the length √(ħ/2mω) is 6.3 Å. The polaron is bound by 268 meV, and its mass is 5.0."]}, "run_times": {"this_property": ["r²SCAN DFPT Γ-point phonons, permittivity and Born charges with their ground state (12 atoms, 60 k-points, 240-point k-mesh for the field's response in a reduced basis): 1.9 min on 16 vCPUs (AMD EPYC).", "r²SCAN single point with band energies, 2 runs (12 atoms, 60 k-points, bands at 56 k-points): 9 to 11 s each on 4 vCPUs (Intel Xeon).", "Together these used 31 vCPU-minutes."]}}